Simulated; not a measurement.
{"formula": "SnTc(PO4)2", "space_group": "C2/m", "property": "refractive index and optical absorption", "method": {"name": "r²SCAN by independent particles, moved to HSE06's gap, without excitons, local fields, phonons or spin–orbit coupling", "program": "dft", "known_error": "We have no test on magnets, and in our tests on 54 other crystals with direct gaps over 1.2 eV, it missed the refractive index measured below the gap by 3% on average."}, "notes": ["In a magnet one shift for all transitions is crude, and those within an ion's own shell, which colour many such crystals, are missing.", "Spin–orbit coupling, which is left out, may change the gap and this spectrum.", "The onsets share the error of HSE06's gap. In our one test on a magnet of a 4d or 5d metal HSE06's gap was about 2 eV wider than the measured one, and in 44 magnetic insulators of 3d metals it missed by 0.7 eV on average.", "The remaining notes are on the crystal's structure and ground state.", "r²SCAN can choose the wrong magnetic order, or give one to a crystal that really has none."], "caution": "The crystal's structure or ground state is in some doubt; see the notes after the results.", "structure": {"cell": {"a": 8.061, "b": 5.249, "c": 7.397, "beta": 91.91}, "sites": [["Sn", "2a", 0, 0, 0], ["Tc", "2c", 0, 0, 0.5], ["P", "4i", 0.3628, 0, 0.7171], ["O", "4i", 0.24, 0, 0.5553], ["O", "4i", 0.292, 0, 0.9029], ["O", "8j", 0.0246, 0.259, 0.3012]], "relaxed_in": "r²SCAN", "starting_structure": "a calculated one from the Alexandria database"}, "values": {"refractive_index_at_long_wavelengths": 1.97, "electronic_permittivity": 3.9, "refractive_index_at_589_nm": 2.05, "refractive_index_at_589_nm_by_polarisation": {"at 23° from a": 1.99, "at 23° from b": 2.0, "along c": 2.14}, "birefringence_at_long_wavelengths": 0.111, "birefringence_at_589_nm": 0.147, "abbe_number": 16, "onset_of_direct_absorption_at_1_per_μm_eV": 3.31, "onset_above_band_gap_eV": 0.24, "onset_of_direct_absorption_at_10_per_μm_eV": 3.38, "direct_absorption_at_589_nm_per_μm": 0, "efficiency_of_an_ideal_solar_cell_0.5_μm_thick_by_direct_absorption_percent": 2.3}, "ground_state": {"method": "r²SCAN", "program": "dft", "energy_above_hull_meV_per_atom": 56, "magnetic_order": "antiferromagnetic"}, "notes_on_the_results": {"notes": ["Every transition is moved up by 1.27 eV, which makes the least direct gap 3.19 eV, as in HSE06. The band gap in HSE06 is 3.08 eV, and without phonons nothing is absorbed between the two.", "The transition across r²SCAN's least direct gap is forbidden or nearly so: its Kane energy 2|p|²/m is under 0.01 eV. No transition at that point up to 3.0 eV higher has a mean Kane energy of 1 eV.", "Some polarisation reaches 1 per μm at 3.20 eV, and at 3.47 eV all of them do, a spread of 0.26 eV. The first polarisation lies at 33° from c and the last nearly perpendicular to the bc plane, 75° apart. In between, the strongest absorption falls back to 1.7 per μm, at 3.29 eV.", "Up to 10 eV, the mean ε₂, smoothed by 0.1 eV, has peaks of 1.9 at 3.8 eV, 2.9 at 5.6 eV, 3.7 at 6.7 eV and 5.2 at 8.1 eV.", "Sunlight (AM1.5G) offers 1.5 mA/cm² above the band gap of 3.08 eV, of which a film 500 nm thick on a mirror, with no reflection at its front, absorbs 0.9 by direct transitions. With only the radiative loss of a perfect absorber with that gap, a film's efficiency would be 2.3%.", "The remaining notes are on the crystal's structure and ground state.", "Without a U, the gap in r²SCAN of a compound with moments on an open d shell can be several times too narrow."]}, "run_times": {"this_property": ["HSE06 single point with band energies (24 atoms, 32 k-points, bands at 3 k-points, spin-polarised): 37 s on 16 vCPUs (AMD EPYC).", "r²SCAN single point with independent-particle optics (24 atoms, 128 k-points, 166 bands, k·p interpolation between the k-points, spin-polarised): 98 s on 16 vCPUs (Intel Xeon).", "r²SCAN single point with independent-particle optics (24 atoms, 128 k-points, 1 k-point for the optics, 44 empty bands, spin-polarised): 19 s on 16 vCPUs (AMD EPYC).", "Together these used 41 vCPU-minutes."]}}